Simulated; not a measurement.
{"formula": "Ta4Fe2N", "space_group": "Fd-3m", "property": "orbital make-up of the electronic states", "method": {"name": "r²SCAN, with Löwdin's projections of the states", "program": "our DFT code", "known_error": "In our tests on 61 crystals, our DFT code and VASP agreed within 0.05 eV on a centre and 1 point on a share nine times in ten, but another choice of orbitals often changes a share by 10 to 60% of itself, and typically moves a centre by 0.1 eV, or by 0.3 for an early metal's d and 0.7 for a metal's p."}, "notes": ["Our DFT code projects the states on free atoms' orbitals, made orthogonal by Löwdin's method, and our own script averages over energy, so counts and shares are approximate.", "A shell's centre is the mean energy of the middle 80% of its filled states, over all its element's atoms, and its marks are the means around their 10% and 90% points. Its count includes its share of the bonds, so a formally empty shell has one too.", "What a shell has below the lowest energy that is counted, as in the 2s bands of N, O and F, is left out, so its count can be short.", "Energies are from the Fermi level, and states are counted down to −12 eV. A shell may have gaps between its marks, so its centre is a mean and needn't be a level. Weight in a distant band can pull a mark far out, and the centre too.", "Densities of states are of both spins, and are converged to about 5%, except beside narrow peaks and in dips. Those at the Fermi level are averaged over about 0.1 eV, so beside a steep edge they take in its tail.", "The rest of the states lies in shells that aren't named, such as most elements' outer s, or in no orbital, as between the atoms. Most metals' empty p shells aren't projected on, so their neighbours' counts and shares take in part of that weight.", "These states are calculated without spin–orbit coupling, which would split Ta 5d.", "The remaining notes are on the crystal's structure and ground state.", "r²SCAN can give a metal moments that are too large, or that the real one lacks, and can choose the wrong order."], "structure": {"origin_choice": 2, "cell": {"a": 11.626}, "sites": [["Ta", "16c", 0, 0, 0], ["Ta", "48f", 0.439, 0.125, 0.125], ["Fe", "32e", 0.2071, 0.2071, 0.2071], ["N", "16d", 0.5, 0.5, 0.5]], "relaxed_in": "r²SCAN", "starting_structure": "a calculated one from the Materials Project"}, "values": {"filled_shells": {"Ta 5d": {"electrons_per_atom": 3.9, "centre_eV": -2.55, "lower_mark_eV": -5.7, "upper_mark_eV": -0.5}, "Fe 3d": {"electrons_per_atom": 6.7, "centre_eV": -2.51, "lower_mark_eV": -4.2, "upper_mark_eV": -0.6}, "N 2p": {"electrons_per_atom": 4.1, "centre_eV": -6.33, "lower_mark_eV": -7.7, "upper_mark_eV": -3.8}}, "states_at_the_fermi_level_per_eV_per_atom": 0.42, "mean_states_per_eV_per_atom_in_ranges_from_the_fermi_level": {"−1.5 to 0 eV": 0.91, "−0.3 to 0 eV": 0.65, "0 to 0.3 eV": 0.25, "0 to 1.5 eV": 0.57}, "shares_at_the_fermi_level_percent": {"Ta 5d": 55, "Fe 3d": 34, "N 2p": 1, "the rest": 10}, "states_at_the_fermi_level_per_eV_per_atom_of_its_element": {"Ta 5d": 0.41, "Fe 3d": 0.5, "N 2p": 0.044}}, "ground_state": {"method": "r²SCAN", "program": "our DFT code", "energy_above_hull_meV_per_atom": 0, "magnetic_order": "ferromagnetic"}, "notes_on_the_results": {"notes": ["Within 1.5 eV of the Fermi level the density of states, per eV and atom and averaged over about 0.1 eV, is highest (1.25) at −0.90 eV. Within 1.5 eV of the Fermi level it is lowest (0.12) at +0.25 eV."]}, "run_times": {"this_property": ["Our DFT code, r²SCAN single point with density of states (28 atoms, 6×6×6 k-mesh, 10×10×10 k-mesh for the density of states, spin-polarised): 2.5 min on 16 vCPUs (AMD EPYC)."]}}